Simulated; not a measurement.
{"formula": "CsAcZnO3", "space_group": "P2_1/m", "property": "refractive index and optical absorption", "method": {"name": "r²SCAN by independent particles, moved to HSE06's gap, without excitons, local fields, phonons or spin–orbit coupling", "program": "dft", "known_error": "In our tests on 54 crystals with direct gaps over 1.2 eV, it missed the refractive index measured below the gap by 3% on average, while Abbe numbers were about a quarter too high, and absorption near the edge was often only half the measured."}, "notes": ["The onsets share the error of HSE06's gap. In our tests on 31 oxides and halides of Zn, Cd, Ga, In, Ge, Sn or Sb, HSE06's gap was nearly always narrower than the measured one, by 0.55 eV on average.", "The remaining notes are on the crystal's structure and ground state.", "The gap in r²SCAN is typically 20 to 30% too narrow, by our tests.", "With spin–orbit coupling a gap in r²SCAN is usually too narrow, so it needn't be nearer the real one than the gap without."], "caution": "Some of these results are doubtful; see the notes after them.", "values": {"refractive_index_at_long_wavelengths": 1.8, "electronic_permittivity": 3.25, "refractive_index_at_589_nm": 1.84, "refractive_index_at_589_nm_by_polarisation": {"at 31° from c": 1.78, "at 45° from a": 1.87, "along b": 1.87}, "birefringence_at_long_wavelengths": 0.078, "birefringence_at_589_nm": 0.086, "abbe_number": 30, "onset_of_direct_absorption_at_1_per_μm_eV": 3.95, "onset_above_band_gap_eV": 0.39, "onset_of_direct_absorption_at_10_per_μm_eV": 4.81, "direct_absorption_at_589_nm_per_μm": 0, "efficiency_of_an_ideal_solar_cell_0.5_μm_thick_by_direct_absorption_percent": 0.1}, "structure": {"cell": {"a": 8.325, "b": 3.838, "c": 8.53, "beta": 103.48}, "sites": [["Cs", "2e", 0.2067, 0.25, 0.1798], ["Zn", "2e", 0.61, 0.25, 0.0736], ["Ac", "2e", 0.1691, 0.25, 0.6468], ["O", "2e", 0.4638, 0.25, 0.8604], ["O", "2e", 0.8405, 0.25, 0.1599], ["O", "2e", 0.869, 0.25, 0.5469]], "relaxed_in": "r²SCAN", "starting_structure": "a calculated one from the Alexandria database"}, "ground_state": {"method": "r²SCAN", "program": "dft", "energy_above_hull_meV_per_atom": 51, "magnetic_order": "none"}, "notes_on_the_results": {"notes": ["Every transition is moved up by 1.02 eV, which makes the least direct gap 3.79 eV, as in HSE06. The band gap in HSE06 is 3.56 eV, and without phonons nothing is absorbed between the two.", "The transition across r²SCAN's least direct gap, at Γ, is weak: its Kane energy 2|p|²/m is 0.28 eV, as a mean over polarisations. The first transition at that point whose mean Kane energy is 1 eV or more lies 3.04 eV higher.", "Some polarisation reaches 1 per μm at 3.87 eV, and at 4.07 eV all of them do, a spread of 0.21 eV. The first polarisation lies at 14° from a and the last at 40° from a, 54° apart.", "Up to 11 eV, the mean ε₂, smoothed by 0.1 eV, has a peak of 3.0 at 9.9 eV.", "Spin–orbit coupling, which is left out, narrows the least direct gap by 0.12 eV, and may move the onsets by as much."]}, "run_times": {"this_property": ["HSE06 single point with band energies (12 atoms, 48 k-points, bands at 5 k-points): 44 s on 16 vCPUs (Intel Xeon).", "r²SCAN single point with independent-particle optics, 2 runs (12 atoms, 72 k-points): 64 s (1 k-point for the optics, 48 empty bands) and 11 min (75 empty bands, k·p interpolation between the k-points) on 4 vCPUs (Intel Xeon).", "Together these used 62 vCPU-minutes."]}}